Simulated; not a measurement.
{"formula": "Na4Ge2S5", "space_group": "P-1", "property": "electric field gradients and quadrupole couplings", "method": {"name": "r²SCAN", "program": "dft", "known_error": "In our tests on 74 crystals, 83 quadrupole couplings of various elements lay typically 10% from the measured ones, and within 25% four times in five, though small ones can be far off."}, "notes": ["The gradients are for atoms at rest. Vzz is the tensor's principal value of largest size. A coupling is the size of eQVzz/h, for the isotope's tabulated quadrupole moment Q (Stone, IAEA, INDC(NDS)-0833, 2021). A site's number counts its element's sites in the structure's order.", "The remaining notes are on the crystal's structure and ground state.", "The gap in r²SCAN is typically 20 to 30% too narrow, by our tests."], "caution": "Some of these results are doubtful; see the notes after them.", "values": {"sites": {"Na1": {"Vzz_1e21_V_per_m2": 0.59, "asymmetry": 0.94, "Vzz_axis": "towards a neighbouring S", "isotope": "23Na", "quadrupole_coupling_size_MHz": 1.48, "highest_NQR_line_MHz": 0.843}, "Na2": {"Vzz_1e21_V_per_m2": 1.03, "asymmetry": 0.37, "Vzz_axis": "towards a neighbouring S", "isotope": "23Na", "quadrupole_coupling_size_MHz": 2.6, "highest_NQR_line_MHz": 1.33}, "Na3": {"Vzz_1e21_V_per_m2": -0.93, "asymmetry": 0.7, "Vzz_axis": "towards a neighbouring S", "isotope": "23Na", "quadrupole_coupling_size_MHz": 2.33, "highest_NQR_line_MHz": 1.26}, "Na4": {"Vzz_1e21_V_per_m2": -0.25, "asymmetry": 0.19, "Vzz_axis": "at 51° to its shortest bond (to S)", "isotope": "23Na", "quadrupole_coupling_size_MHz": 0.629, "highest_NQR_line_MHz": 0.317}, "Na5": {"Vzz_1e21_V_per_m2": -0.72, "asymmetry": 0.45, "Vzz_axis": "towards a neighbouring S", "isotope": "23Na", "quadrupole_coupling_size_MHz": 1.82, "highest_NQR_line_MHz": 0.94}, "Ge1": {"Vzz_1e21_V_per_m2": 9.88, "asymmetry": 0.42, "isotope": "73Ge", "quadrupole_coupling_size_MHz": 46.8, "highest_NQR_line_MHz": 7.69}, "Ge2": {"Vzz_1e21_V_per_m2": 10.3, "asymmetry": 0.46, "isotope": "73Ge", "quadrupole_coupling_size_MHz": 48.7, "highest_NQR_line_MHz": 7.98}, "S1": {"Vzz_1e21_V_per_m2": 15.1, "asymmetry": 0.17, "isotope": "33S", "quadrupole_coupling_size_MHz": 25.4, "highest_NQR_line_MHz": 12.7}, "S2": {"Vzz_1e21_V_per_m2": 15.0, "asymmetry": 0.15, "isotope": "33S", "quadrupole_coupling_size_MHz": 25.1, "highest_NQR_line_MHz": 12.6}, "S3": {"Vzz_1e21_V_per_m2": 15.6, "asymmetry": 0.16, "isotope": "33S", "quadrupole_coupling_size_MHz": 26.3, "highest_NQR_line_MHz": 13.2}, "S4": {"Vzz_1e21_V_per_m2": -13.0, "asymmetry": 0.77, "isotope": "33S", "quadrupole_coupling_size_MHz": 21.9, "highest_NQR_line_MHz": 11.9}, "S5": {"Vzz_1e21_V_per_m2": 15.3, "asymmetry": 0.12, "isotope": "33S", "quadrupole_coupling_size_MHz": 25.7, "highest_NQR_line_MHz": 12.9}}}, "structure": {"cell": {"a": 6.795, "b": 7.787, "c": 10.201, "alpha": 73.6, "beta": 70.65, "gamma": 81.62}, "sites": [["Na", "1a", 0, 0, 0], ["Na", "1h", 0.5, 0.5, 0.5], ["Na", "2i", 0.0797, 0.4809, 0.3167], ["Na", "2i", 0.2032, 0.0011, 0.5958], ["Na", "2i", 0.2684, 0.5036, 0.8965], ["Ge", "2i", 0.3813, 0.1606, 0.1654], ["Ge", "2i", 0.4263, 0.8379, 0.2293], ["S", "2i", 0.0656, 0.2468, 0.1521], ["S", "2i", 0.1693, 0.7461, 0.4256], ["S", "2i", 0.2638, 0.2505, 0.7475], ["S", "2i", 0.3656, 0.7376, 0.0524], ["S", "2i", 0.4563, 0.2534, 0.3257]], "relaxed_in": "r²SCAN", "starting_structure": "a guess, made by putting other elements into another crystal's structure, and relaxing or resizing it with learned potentials"}, "ground_state": {"method": "r²SCAN", "program": "dft", "energy_above_hull_meV_per_atom": 0, "magnetic_order": "none"}, "notes_on_the_results": {"notes": ["Where the asymmetry is near 1, Vzz's sign and axis say little."]}, "run_times": {"this_property": ["r²SCAN single point with electric field gradients (22 atoms, 96 k-points): 7 s on 16 vCPUs (AMD EPYC)."]}}